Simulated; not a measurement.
{"formula": "GaVO3", "space_group": "P6_3/mmc", "property": "surface energy and band edges", "of": {"face": "(1 0 -1 0)", "termination": "GaO2, with V2O2 at 0.93 Å beneath it as cut"}, "method": {"name": "r²SCAN+U (U = 1 eV on V) on a slab, with HSE06 for the band edges that are marked so", "program": "dft", "known_error": "Magnets with a gap are untested, and on ten faces of other crystals ionisation energies were on average 0.8 eV too low in r²SCAN and 0.4 eV off in HSE06, and up to 1.7 and 1.1 too low. No slab in those tests had a U."}, "notes": ["The slab was started in the crystal's magnetic order, and no other was tried at the face.", "The moments are sizes, for each element's outermost atoms, however deep those lie. Each is within a sphere whose radius is about 0.4 of its atom's shortest bond, so a change in that bond at the face changes the value by that alone.", "The cut breaks 10.7 V–O (2.08 Å) and 5.4 Ga–O (1.85 Å) bonds per nm², for the two new faces together.", "In the slab's middle, the orbitals that have a U started from the crystal's own filling. Near its faces they went on from a thinner slab's, which had started from that too. The free atoms were slightly shaken. The outer ions' other fillings weren't searched, and one may lie lower.", "The slab is bare and stoichiometric. A learned potential (PET-OMat) chose its cut and starting positions, from which r²SCAN+U relaxed it, with its middle held. A reconstruction may have been missed.", "The remaining notes are on the crystal's structure and ground state.", "In our tests on oxides, the gap in r²SCAN with a U missed measured ones by 0.5 eV on average, and was about as often too wide as too narrow.", "r²SCAN+U can choose the wrong magnetic order, or give one to a crystal that really has none."], "caution": "Some of these results are doubtful; see the notes after them.", "structure": {"cell": {"a": 3.212, "c": 11.615}, "sites": [["Ga", "2c", "1/3", "2/3", 0.25], ["V", "2a", 0, 0, 0], ["O", "2b", 0, 0, 0.25], ["O", "4f", "1/3", "2/3", 0.0805]], "relaxed_in": "r²SCAN+U (U = 1 eV on V)", "starting_structure": "a calculated one from the Alexandria database", "slab": {"atoms": 120, "thickness_A": 16.7, "surface_cell": {"a": 6.42, "b": 11.61, "gamma": 90.0}}}, "values": {"surface_energy_J_per_m2": 1.14, "ionisation_energy_eV": 4.85, "electron_affinity_eV": 3.54, "ionisation_energy_hse06_eV": 5.64, "electron_affinity_hse06_eV": 2.79, "gap_at_face_eV": 1.31, "tensile_surface_stress_averaged_over_directions_N_per_m": 4.2, "outer_atoms_move_out_from_slab_middle_A": {"Ga": -0.13, "O": -0.03}, "moment_within_spheres_of_topmost_atoms_μB": {"V": 1.59}, "their_moment_within_spheres_in_the_crystal_μB": {"V": 1.62}}, "ground_state": {"method": "r²SCAN+U", "program": "dft", "energy_above_hull_meV_per_atom": 63, "magnetic_order": "ferromagnetic", "kind_of_order_is_decided_in_this_method": false}, "notes_on_the_results": {"notes": ["Relaxing doubles the face's cell.", "Shaken and relaxed in DFT, the crystal itself gains a little by distorting, which may have lowered this surface energy by up to 0.07 J/m².", "In HSE06 the crystal and the slab may have their open shells in different states, so its band edges are less sure.", "The remaining notes are on the crystal's structure and ground state.", "The crystal lies 63 meV per atom above another structure of this formula, one from our own calculations in space group C2/c.", "The magnetic order is undecided, since the lowest states are too close to rank with confidence.", "The gap depends on the order: in r²SCAN+U and on the same k-points, another state, with opposed spins and no net moment, has a gap that is 0.09 eV wider."]}, "run_times": {"this_property": ["The learned potential PET-OMat, first guess at the structure, which DFT may not use (10 atoms): 16 s on 4 vCPUs (AMD EPYC).", "The learned potential PET-OMat, screening and relaxations of candidate slabs, 4 runs: from 1.8 min (at most 96 atoms, 1 face) to 5.8 min (at most 200 atoms, 1 face) on 16 vCPUs, summing to 14 min.", "r²SCAN+U single point, 11 runs (spin-polarised): from 43 s (20 atoms, 28 k-points, cell with vacuum) to 16 min (40 atoms, 170 k-points, cell with vacuum) on 16 vCPUs (Intel Xeon), summing to 44 min.", "r²SCAN+U single point, 4 runs (20 atoms, spin-polarised): from 28 s (84 k-points) to 55 s (12 k-points, cell with vacuum) on 4 vCPUs (Intel Xeon), summing to 2.8 min.", "r²SCAN+U single point (120 atoms, 45 k-points, spin-polarised, cell with vacuum): 24 min on 32 vCPUs (Intel Xeon).", "r²SCAN+U relaxation in a fixed cell, 8 runs (spin-polarised): from 47 s (20 atoms, 15 k-points, cell with vacuum, 8 steps) to 10 min (120 atoms, 6 k-points, cell with vacuum, 6 steps) on 16 vCPUs (Intel Xeon), summing to 29 min.", "r²SCAN+U single point with band energies, 2 runs (spin-polarised, cell with vacuum): 3.8 min (40 atoms, 28 k-points, bands at 53 k-points) and 6.2 min (120 atoms, 8 k-points, bands at 17 k-points) on 16 vCPUs (Intel Xeon).", "r²SCAN+U single point with band energies (10 atoms, 98 k-points, bands at 1 k-point, spin-polarised): 9 s on 4 vCPUs (Intel Xeon).", "HSE06 single point with band energies (10 atoms, 98 k-points, bands at 3 k-points, spin-polarised): 19 s on 16 vCPUs (Intel Xeon).", "HSE06 single point (80 atoms, 4 k-points, spin-polarised, cell with vacuum): 1.7 h on 32 vCPUs (Intel Xeon).", "HSE06 single point (20 atoms, 12 k-points, spin-polarised, cell with vacuum): 15 min on 16 vCPUs (Intel Xeon).", "Together these used 97 vCPU-hours.", "These runs were for 5 cuts of its faces together."]}}